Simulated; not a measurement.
{"formula": "CsCeSn2Cl8", "space_group": "P-1", "property": "refractive index and optical absorption", "method": {"name": "r²SCAN+U by independent particles, moved to HSE06's gap, without excitons, local fields, phonons or spin–orbit coupling", "program": "dft", "known_error": "We have no test on magnets, and in our tests on 54 other crystals with direct gaps over 1.2 eV, it missed the refractive index measured below the gap by 3% on average."}, "notes": ["Spin–orbit coupling, which is left out, splits a partly filled f shell, and may change the gap and this spectrum markedly.", "The onsets share the error of HSE06's gap. We have no test on such magnets, and in our tests on 44 magnetic insulators of 3d metals HSE06 missed the measured gap by 0.7 eV on average.", "Coordinates of k are in the reciprocal axes of the conventional cell.", "The remaining notes are on the crystal's structure and ground state.", "In our tests on UO₂, CeO₂ and CeF₃, the gap in r²SCAN+U was about 1 to 3 eV too narrow (against the measured gaps in Chen and Kaltsoyannis, J. Phys. Chem. C 126, 11426, 2022; Lukens et al., Chemical Science, 2023; and Itoh et al., Journal of Luminescence, 2009).", "r²SCAN+U can choose the wrong magnetic order, or give one to a crystal that really has none."], "caution": "Some of these results are doubtful; see the notes after them.", "values": {"refractive_index_at_long_wavelengths": 1.71, "electronic_permittivity": 2.93, "refractive_index_at_589_nm": 1.74, "refractive_index_at_589_nm_by_polarisation": {"at 42° from a": 1.7, "at 19° from c": 1.75, "at 41° from b": 1.77}, "birefringence_at_long_wavelengths": 0.059, "birefringence_at_589_nm": 0.066, "abbe_number": 38, "onset_of_direct_absorption_at_1_per_μm_eV": 5.37, "onset_above_band_gap_eV": 1.15, "onset_of_direct_absorption_at_10_per_μm_eV": 6.22, "direct_absorption_at_589_nm_per_μm": 0, "efficiency_of_an_ideal_solar_cell_0.5_μm_thick_by_direct_absorption_percent": 0.0}, "structure": {"cell": {"a": 6.235, "b": 6.822, "c": 9.828, "alpha": 82.29, "beta": 86.83, "gamma": 89.01}, "sites": [["Cs", "1a", 0, 0, 0], ["Ce", "1b", 0, 0, 0.5], ["Sn", "2i", 0.5079, 0.5036, 0.2545], ["Cl", "2i", 0.2348, 0.8369, 0.2994], ["Cl", "2i", 0.2619, 0.3405, 0.4618], ["Cl", "2i", 0.2689, 0.858, 0.7084], ["Cl", "2i", 0.2498, 0.4142, 0.0894]], "relaxed_in": "r²SCAN+U (U = 1 eV on Ce)", "starting_structure": "a calculated one from the Alexandria database"}, "ground_state": {"method": "r²SCAN+U", "program": "dft", "energy_above_hull_meV_per_atom": 64, "magnetic_order": "ferromagnetic", "kind_of_order_is_decided_in_this_method": false}, "notes_on_the_results": {"notes": ["Every transition is moved up by 2.30 eV, which makes the least direct gap 4.42 eV, as in HSE06. The band gap in HSE06 is 4.22 eV, and without a phonon or the flip of a spin nothing is absorbed between the two.", "The transition across r²SCAN+U's least direct gap, at the zone-boundary point k = (0.5, 0.5, 0.5), is forbidden or nearly so: its Kane energy 2|p|²/m is under 0.01 eV. The first transition at that point whose mean Kane energy is 1 eV or more lies 1.98 eV higher.", "Direct absorption that is under 1 per μm, but can still matter in a thick piece, begins at the least direct gap of 4.42 eV.", "The polarisations' onsets lie close together: their spread, from where one reaches 1 per μm to where all do, is 0.04 eV.", "Up to 11 eV, the mean ε₂, smoothed by 0.1 eV, has peaks of 0.24 at 5.6 eV, 3.7 at 8.5 eV and 3.8 at 9.2 eV.", "The shift exceeds the gap that it corrects, so the strength of the absorption near the edge is uncertain. Where that absorption is strong, the index is uncertain too, even at long wavelengths. In a magnet one shift for all transitions is crude, and those within an ion's own shell, which colour many such crystals, are missing. r²SCAN+U misplaces the f levels of Ce, so the transitions from or to them are unreliable.", "The remaining notes are on the crystal's structure and ground state.", "The magnetic order is undecided, since the lowest states are too close to rank with confidence."]}, "run_times": {"this_property": ["HSE06 single point with band energies (12 atoms, 18 k-points, bands at 7 k-points, spin-polarised): 5.4 min on 16 vCPUs (Intel Xeon).", "r²SCAN+U single point with independent-particle optics, 2 runs (12 atoms, 108 k-points, spin-polarised): 2.1 min (1 k-point for the optics, 37 empty bands) and 14 min (83 empty bands, k·p interpolation between the k-points) on 16 vCPUs (Intel Xeon).", "Together these used 5.9 vCPU-hours."]}}